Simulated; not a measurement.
{"step": "AlCl3* → AlCl2* + Cl*", "covered_by": "PF3*, 3 in the cell, or 3.0 a nm²", "face": "RhAl(110)", "about": "Part of a network of reactions for the thermal atomic layer deposition of RhAl on itself. The slab was cut from the crystal at rev-vdW-DF2's lattice (a = 2.990 Å), and is 6.4 Å thick, with its lowest 50% of atoms held and Al and Rh outermost. In rev-vdW-DF2 it had the lowest surface energy of 8 endings of 5 low-index faces that aren't polar, each in its smallest cell, at chemical potentials midway between those of the film's equilibria with its two neighbouring solids. In rev-vdW-DF2's tests of this slab with Cl, CO and an adatom, a finer k-mesh than the energies' moved an energy of adsorption by up to 0.04 eV (2.3%), a wider cell (where the site was the same) by 0.009 eV (0.5%), and more held layers by 0.06 eV (3.7%), where the percentages are of those energies' mean size.", "method": "Plane-wave PAW DFT in our DFT code. rev-vdW-DF2 made the structures and vibrations, from starts that learned potentials proposed, and r²SCAN+rVV10, optB88-vdW and RPBE are single points on those structures. optB88-vdW is close kin to rev-vdW-DF2, so their agreement shows little. RPBE has no dispersion, so it binds large fragments too weakly, to the slab and to each other. A star marks what is adsorbed. Energies are electronic, with no zero-point energy unless they say so. PET-MAD ran with D3 dispersion. The slab is Al32Rh32, with its lowest 32 atoms held, in a cell of 1.01 nm² by 22.5 Å, with a dipole correction. Its k-mesh is 2×2 shifted for structures and 3×3 for energies, which are extrapolated from a Gaussian smearing of 0.2 eV. Each energy had a search for lower electronic states. rev-vdW-DF2's also tested for a magnet, and the other methods have spin only where it found one. In a bond or a structure the slab's atoms are marked (s) and the layer's (l), and z is from the slab's highest atom under the layer alone. Atoms count as bonded within 1.22 times the sum of their covalent radii plus 0.1 Å, and hollows of different stacking aren't told apart. Wavenumbers are with the slab held still, so by the reduced mass the stretch of a bond to one of its atoms is too low, by up to about half where that atom is much the lighter. The layer is held still too, so the stretch of a heavy atom's bond to one of its light atoms can be several times too low. The layer's copies are spectators, and whatever the equation names is added to them. Every structure has that same count, which stay whole on the slab but are arranged anew, and its energy is taken against the layer alone, as its own search arranged it, which needn't be the lowest way. What is added can squeeze the spectators into the rest of a small cell, which can cost more than on a wide face at this coverage. Only a metal atom that is added, bare or in a complex, may bond to spectators, and not if one of its ligands is their like. Any other bond to one counts as another species, and so as another step. Whether such a layer would form, or last at a process's temperature, isn't tested here. Each reactant and product is at its lowest found, in a cell of its own with the whole layer. But AlCl3* was sought by landing the free molecule, so a lower form may lie behind a barrier. A path may pass through such a form, and the values still count from the given one.", "the_layer_alone_in_rev-vdW-DF2": {"copies_by_their_bonds": {"P to 1 Rh": 3}}, "search": "The learned potential PET-MAD began 18 scans and 40 guesses with the bonds half made, tried tops in 64 further arrangements of the spectators, and refined the lowest. DFT tried 3 of its lowest paths, and a lower one may exist. Moves between sites, of the spectators too, are taken to be faster than the step.", "known_errors": ["Against 15 barriers of small molecules on Ru, Rh, Ir and NiAl, derived from measurements (three are those of functionals that match molecular beams, one of them RPBE), the mean absolute error was 0.41 eV (46% of the mean size) in rev-vdW-DF2, 0.50 (55%) in r²SCAN+rVV10, 0.35 (39%) in optB88-vdW and 0.16 (18%) in RPBE. On average rev-vdW-DF2 put the 7 from the gas 0.56 eV (77%) too low, the 5 splittings on the surface 0.29 eV (31%) too low and the 3 recombinations 0.28 eV (22%) too high. In rev-vdW-DF2, 29 differences between them of over 0.2 eV (0.87 on average) were 58% off, and 86% had the right sign. So rev-vdW-DF2 missed our pass mark (0.2 eV and 25%, with differences under 50% off and 85% right in sign). RPBE met it. Trends between faces are barely tested. No measured case had a halogen, a precursor or a large ligand, or was on Mo or a silicide.", "In all 26 whole reactions that were checked against tabulated enthalpies (of metal halides, carbonyls and RuO₄), all four methods put the way from the gaseous precursor to the film too far uphill, by a mean 1.6 to 1.9 eV a molecule (47% to 57% of the mean size). Their spread doesn't show this error, and how it's shared among the steps is unknown.", "That check is of clean faces. Among spectators only two values were checked, water's binding among O on Ru and CO's barrier to burning among O on Rh (with 0.44 of a layer, against the measured 0.5), and the mean absolute error was 0.18 eV (20% of the mean size) in rev-vdW-DF2, 0.33 (37%) in r²SCAN+rVV10, 0.18 (21%) in optB88-vdW and 0.27 (30%) in RPBE. These are too few for a pass.", "A lower arrangement may exist. A fragment that is no step's reactant has seldom had such a start.", "Of 161 random states and tops on covered faces, a search twice as long from another seed found one lower by over 0.1 eV for 29 (18%), by 1.12 eV at most, and only a higher one for 25. It found one for 1 of the 2 that had none.", "In 14 random cases with no spin in the narrower cells, VASP's r²SCAN+rVV10 gave the saddles' heights over their two ends within 0.008 eV of this program's on average (1.0% of their mean size), and 0.04 eV at worst."], "outcome": "In DFT a rough band between a minimum of the reactants and one of the products showed no saddle above both, so the top is the highest minimum on it.", "top_above_the_reactants_eV": {"covered": {"rev-vdW-DF2": 0.22, "r²SCAN+rVV10": 0.09, "optB88-vdW": 0.26, "RPBE": 0.42, "range": "0.33 eV, 133% of their mean size (0.17 eV without RPBE)"}, "clean": {"rev-vdW-DF2": -0.01, "r²SCAN+rVV10": -0.07, "optB88-vdW": 0.02, "RPBE": 0.06}}, "top_above_the_free_molecule_eV": {"covered": {"rev-vdW-DF2": -1.66, "r²SCAN+rVV10": -2.08, "optB88-vdW": -1.68, "RPBE": -0.03, "range": "2.05 eV, 150% of their mean size (0.42 eV without RPBE)", "signs": "too near zero to tell"}, "clean": {"rev-vdW-DF2": -1.95, "r²SCAN+rVV10": -2.21, "optB88-vdW": -1.92, "RPBE": -0.89}}, "rise_of_the_top_from_the_clean_face_eV": {"rev-vdW-DF2": 0.3, "r²SCAN+rVV10": 0.14, "optB88-vdW": 0.24, "RPBE": 0.86, "range": "0.72 eV, 187% of their mean size (0.16 eV without RPBE)", "signs": "agree"}, "entrance": "PET-MAD pressed the molecule through the layer onto the slab and lifted it off in several ways, and DFT relaxed only the highest point of the lowest one or two, with the height of its centre held and springs that keep its bonds from stretching far, which can raise it. A point whose layer then moved by over 0.8 Å is passed over, so the easiest way in may be lower. It lay 5.0 Å from the slab, and at -0.24 eV against the free molecule in rev-vdW-DF2. So no clear barrier over the gas was seen, but the potential may hide one further in. The layer moved by up to 0.4 Å in that relaxation, so a point further in may lie higher.", "rates": {"about": "By transition-state theory, at kT/h over the highest in free energy of the top and the two sides, with no tunnelling, diffusion or count of equivalent paths. Where two fragments meet, a constant is per site, and is to be multiplied by both coverages. The adsorbate's atoms vibrate harmonically on a rigid slab, with imaginary modes and those under 50 cm⁻¹ raised to that, which understates the entropy of what is loosely bound. They leave out the layer's own vibrations and the entropy of its arrangements. The products apart have no energy here, so no rise to them is counted.", "°C": [200, 300, 400], "forward": {"rev-vdW-DF2_zero_point_change_to_the_top_eV": -0.01, "rev-vdW-DF2_prefactor_over_the_top_at_300_°C_per_s": "2.4e+13", "log10_rate_constant_per_s": {"rev-vdW-DF2": [11.0, 11.5, 11.9], "r²SCAN+rVV10": [12.4, 12.6, 12.8], "optB88-vdW": [10.6, 11.1, 11.5], "RPBE": [8.9, 9.8, 10.4], "range": [3.5, 2.8, 2.4], "range_without_RPBE": [1.8, 1.5, 1.3]}}, "from_the_gas": {"about": "Of an ideal gas that is trapped at every collision, and then either leaves or takes this step, on 15 sites a nm². It assumes a free way to where the path begins, which may be a ready hole in the layer, so the real chance may be orders of magnitude lower.", "collisions_per_site_and_s_at_10_Pa": [7000.0, 6400.0, 5900.0], "log10_chance_per_collision_if_the_way_in_is_free": {"rev-vdW-DF2": [0.0, 0.0, 0.0], "r²SCAN+rVV10": [0.0, 0.0, 0.0], "optB88-vdW": [0.0, 0.0, 0.0], "RPBE": [-3.7, -3.5, -3.3], "range": [3.7, 3.5, 3.3], "range_without_RPBE": [0.0, 0.0, 0.0]}}}, "in_rev-vdW-DF2": {"apart": {"AlCl3*": "Al to 1 Al and 1 Rh; Cl to 1 Al; Cl to 1 Rh"}, "along_the_path": {"before": {"eV_against_the_top_on_the_structures_mesh": -0.08, "parting_Al1–Cl4_Å": 2.32, "bonded": "Al to 1 Al and 1 Rh; Cl to 1 Rh; Cl to 1 Al"}, "top": {"eV_against_the_top_on_the_structures_mesh": 0.0, "parting_Al1–Cl4_Å": 3.25, "bonded": "Al to 1 Al and 1 Rh; Cl to 1 Rh; Cl to 1 Al and 1 Rh"}, "after": {"eV_against_the_top_on_the_structures_mesh": 0.0, "parting_Al1–Cl4_Å": 3.25, "bonded": "Al to 1 Al and 1 Rh; Cl to 1 Rh; Cl to 1 Al and 1 Rh"}}, "at_the_top": {"bonds_to_the_slab_Å": {"Al1–Rh(s)": [2.36], "Al1–Al(s)": [3.11], "Cl3–Rh(s)": [2.72], "Cl4–Al(s)": [2.31], "Cl4–Rh(s)": [2.65]}, "own_bonds_Å": {"Al1–Cl2": 2.1, "Al1–Cl3": 2.21}, "bader_charge_e": -0.1, "bader_charges_e": {"Al1": 2.06, "Cl2": -0.78, "Cl3": -0.71, "Cl4": -0.67}, "work_function_eV": {"the_layer_alone": 5.28, "with_it": 5.56}, "wavenumbers_cm-1": "49 59 69 80 97 120 133 147 220 241 398 540", "to_the_nearest_spectators_Å": ["Cl3–F(l) 3.01", "Cl4–F(l) 3.07", "Al1–F(l) 3.22"], "structure_Å": "Al1 0.00 0.00 2.12; Cl2 -0.86 -0.71 3.91; Cl3 1.45 1.61 2.55; Cl4 -2.06 2.50 1.87; Al(s) -0.97 1.96 -0.09; Rh(s) -0.13 -0.43 -0.20; Rh(s) 1.60 2.01 -0.13; Rh(s) -3.62 2.09 -0.23; F(l) 2.31 4.44 3.11; F(l) -4.73 1.30 2.81; F(l) 2.01 -2.36 2.97"}}, "notes": ["Where a top lies below the reactants or the products, the barrier is only the rise to the higher of those."], "doubts": ["Some of these results are doubtful; see the notes after them."], "notes_on_the_results": {"doubts": ["On PET-MAD 68 of 112 starts of AlCl3* on the clean face broke up, so it may split as it lands. Its state is only the lowest that stayed whole.", "Another path has a saddle in rev-vdW-DF2, at +0.09 eV from this top."]}, "run_times": ["a search for a fragment's layers with the learned potential PET-MAD (96 atoms): 1,509 s on 16 vCPUs (AMD EPYC).", "anneals by molecular dynamics, and relaxations with a learned potential, and not DFT (76 atoms): 101 s on one shared H100.", "relaxations with a learned potential, and not DFT (76 atoms): 2 s on one shared H100.", "rev-vdW-DF2 relaxation of a slab in our DFT code, 5 runs (76 atoms): 58 to 79 s each on 16 vCPUs (AMD EPYC, Intel Xeon).", "rev-vdW-DF2 single point on a slab in our DFT code, with a search for lower electronic states, 3 runs (76 to 80 atoms): 15 to 286 s each on 16 vCPUs (AMD EPYC).", "a search for a fragment's poses with the learned potential PET-MAD (68 atoms): 468 s on 16 vCPUs (AMD EPYC).", "a search for a step's saddles with the learned potential PET-MAD, 2 runs (68 to 80 atoms): 470 to 668 s each on 16 vCPUs (AMD EPYC, Intel Xeon).", "a search for a fragment's poses among spectators with the learned potential PET-MAD (80 atoms): 494 s on 16 vCPUs (AMD EPYC).", "rev-vdW-DF2 search for a saddle and its ends in our DFT code, with the learned potential PET-MAD choosing the steps (80 atoms): 607 s on 16 vCPUs (AMD EPYC).", "r²SCAN+rVV10 single point on a slab in our DFT code, with a search for lower electronic states, 2 runs (76 to 80 atoms): 115 to 137 s each on 16 vCPUs (AMD EPYC).", "optB88-vdW single point on a slab in our DFT code, with a search for lower electronic states, 2 runs (76 to 80 atoms): 33 to 49 s each on 16 vCPUs (AMD EPYC).", "RPBE single point on a slab in our DFT code, with a search for lower electronic states, 2 runs (76 to 80 atoms): 25 to 32 s each on 16 vCPUs (AMD EPYC).", "rev-vdW-DF2 force constants of an adsorbate by finite differences in our DFT code (80 atoms): 227 s on 16 vCPUs (AMD EPYC)."]}